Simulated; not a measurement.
{"formula": "NiTi(PO4)2", "space_group": "R3", "property": "orbital make-up of the electronic states", "method": {"name": "r²SCAN+U (U = 2.4 eV on Ni and 1.4 eV on Ti), with Löwdin's projections of the states", "program": "our DFT code", "known_error": "In our tests on eleven compounds of Cr to Ni, VASP's U, which acts on other orbitals than our DFT code's, gave the d states 1 to 9 points more of the valence edge, in one made the lowest empty state another band's, and moved the d states' centre up by up to 0.4 eV and the anion's p down by up to 0.6 in the five where those were compared, while another choice of orbitals often changes a share by 10 to 60% of itself."}, "notes": ["Our DFT code projects the states on free atoms' orbitals, made orthogonal by Löwdin's method, and our own script averages over energy, so counts and shares are approximate.", "A shell's centre is the mean energy of the middle 80% of its filled states, over all its element's atoms, and its marks are the means around their 10% and 90% points. Its count includes its share of the bonds, so a formally empty shell has one too.", "What a shell has below the lowest energy that is counted, as in the 2s bands of N, O and F, is left out, so its count can be short.", "Energies are from the valence-band top, and states are counted down to −12 eV. A shell may have gaps between its marks, so its centre is a mean and needn't be a level. Weight in a distant band can pull a mark far out, and the centre too.", "The U lowers the filled states of the shell that it acts on and raises the empty ones, so these figures depend on its size.", "The shares of the highest filled and the lowest empty state are means over any states that are degenerate with them. Those within 0.3 eV can differ, since a flatter band nearby can outweigh that state.", "The rest of the states lies in shells that aren't named, such as most elements' outer s, or in no orbital, as between the atoms. Most metals' empty p shells aren't projected on, so their neighbours' counts and shares take in part of that weight.", "The remaining notes are on the crystal's structure and ground state.", "In our tests on oxides of divalent Mn or Ni, the gap in r²SCAN with a U was mostly too narrow, by up to 1.8 eV.", "r²SCAN+U can choose the wrong magnetic order, or give one to a crystal that really has none."], "values": {"filled_shells": {"Ni 3d": {"electrons_per_atom": 8.2, "centre_eV": -2.78, "lower_mark_eV": -5.5, "upper_mark_eV": -0.6}, "Ti 3d": {"electrons_per_atom": 1.9, "centre_eV": -4.49, "lower_mark_eV": -7.8, "upper_mark_eV": -1.6}, "P 3p": {"electrons_per_atom": 1.0, "centre_eV": -5.65, "lower_mark_eV": -7.0, "upper_mark_eV": -2.6}, "O 2p": {"electrons_per_atom": 5.0, "centre_eV": -3.44, "lower_mark_eV": -7.1, "upper_mark_eV": -0.9}}, "shares_within_0.3_eV_of_the_valence_band_top_percent": {"O 2p": 55, "Ni 3d": 40, "P 3p": 1, "Ti 3d": 1, "the rest": 3}, "shares_within_0.3_eV_of_the_conduction_band_bottom_percent": {"Ti 3d": 81, "O 2p": 10, "P 3p": 2, "Ni 3d": 2, "the rest": 4}, "shares_of_the_highest_filled_state_percent": {"Ni 3d": 50, "O 2p": 47, "P 3p": 1, "Ti 3d": 1, "the rest": 1}, "shares_of_the_lowest_empty_state_percent": {"Ti 3d": 86, "O 2p": 7, "P 3p": 1, "the rest": 6}}, "structure": {"cell": {"a": 8.543, "c": 20.365}, "sites": [["Ni", "3a", 0, 0, 0], ["Ni", "3a", 0, 0, 0.1381], ["Ni", "3a", 0, 0, 0.4992], ["Ti", "3a", 0, 0, 0.3527], ["Ti", "3a", 0, 0, 0.6427], ["Ti", "3a", 0, 0, 0.8556], ["P", "9b", 0.0379, 0.6681, 0.4149], ["P", "9b", 0.0387, 0.3714, 0.9121], ["O", "9b", 0.0062, 0.1923, 0.3073], ["O", "9b", 0.0044, 0.8109, 0.8096], ["O", "9b", 0.0196, 0.1822, 0.9234], ["O", "9b", 0.0177, 0.8373, 0.4236], ["O", "9b", 0.1303, 0.4626, 0.8504], ["O", "9b", 0.1592, 0.6924, 0.3556], ["O", "9b", 0.1659, 0.6895, 0.7357], ["O", "9b", 0.1641, 0.4907, 0.2425]], "relaxed_in": "r²SCAN+U (U = 2.4 eV on Ni and 1.4 eV on Ti)", "starting_structure": "a calculated one from the Materials Project"}, "ground_state": {"method": "r²SCAN+U", "program": "our DFT code", "energy_above_hull_meV_per_atom": 23, "magnetic_order": "antiferromagnetic"}, "run_times": {"this_property": ["Our DFT code, r²SCAN+U single point with density of states (72 atoms, 4×4×4 k-mesh, 8×8×8 k-mesh for the density of states, spin-polarised): 17 min on 16 vCPUs (AMD EPYC)."]}}